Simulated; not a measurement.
{"material": "amorphous Al₇₆Ca₁₃Si₁₁ oxide", "family": "silicate glasses and oxynitrides", "design": {"base": "Al", "second": "Ca", "second_percent": 13, "third": "Si", "third_percent": 11, "fourth": null, "fourth_percent": 0, "nitrogen": 0}, "nominal_atomic_percent": {"Al": 30.52, "Ca": 5.22, "O": 59.84, "Si": 4.42}, "method": "One cell of this glass, which learned potentials quenched from the melt and DFT then relaxed. One cell's values scatter about the glass's. Springs kept the hot anions from pairing. So fast a quench leaves more disorder than a real glass has, and the composition may really crystallise or unmix. VASP then calculated the cells in r²SCAN+rVV10 at one k-point, without spin. A cell counts as relaxed if no force is over 0.15 eV/Å. A learned potential proposes how the ions follow a strain or a field, and directions in which it slides are pinned. That can leave one cell's modulus a fifth too high. The moduli are Voigt's averages, an upper bound. Neighbours are counted within 1.32 times the cation's usual distance to its three nearest anions, and their means are over the cations. The mean bond length averages each kind of bond's median. The formation energy is from the elements' crystals and molecules, whose runs had their own cutoff and k-meshes, with no correction. The electrons' responses are plain r²SCAN's. The spectrum is of independent electrons on a finer mesh, with the empty bands raised by HSE06's shift. Tauc's line is fitted where α is 30,000 to 200,000 per cm, and no gap is given where it ends well below the cells' lowest transitions. The index is at 633 nm, from ε∞ in a finite field, with that spectrum's dispersion.", "check_against_measurements": {"summary": "Against measurements on dense films and bulk glasses of oxides and oxynitrides, this method's mean error, and its root-mean-square error in a change, were: density 1% low and 5% (45 cases); Young's modulus 18% low and 21% (29 cases); index 1% high and 3% (34 cases); dielectric constant κ 3% low and 37% (76 cases); Tauc gap 13% low and 23% (31 cases, and 1 with no value). Over amorphous materials of all sorts, they were 1% high and 2% for 50 bond lengths, and 1% high and 13% for 53 coordination numbers. No formation energy or thermal conductivity was compared.", "properties": {"density": {"bar": "met", "least_change_taken_as_resolved": "12%"}, "Young's modulus": {"bar": "missed, with an error in a change of 21% (23% among films), against a bar of 11% and 64% for predicting no change", "least_change_taken_as_resolved": "26%"}, "refractive index": {"bar": "missed, with an error in a change of 4.1% among films, against a bar of 3.5% and 19% for predicting no change", "least_change_taken_as_resolved": "7%"}, "dielectric constant κ": {"bar": "missed, with an error in a change of 37% (45% among films), against a bar of 15% and 90% for predicting no change", "least_change_taken_as_resolved": "57%"}, "Tauc gap": {"bar": "missed, with an error in a change of 23%, against a bar of 9% and 39% for predicting no change", "least_change_taken_as_resolved": "26%"}, "mean bond length": {"bar": "missed, with an error in a change of 2.7% among films, against a bar of 2% and 22% for predicting no change", "least_change_taken_as_resolved": "4%"}, "mean coordination number": {"bar": "missed, with an error in a change of 13% (15% among films), against a bar of 10% and 69% for predicting no change", "least_change_taken_as_resolved": "17%"}}}, "atoms_in_the_cell": {"Al": 30, "Ca": 5, "O": 60, "Si": 5}, "density_g_per_cm3": 2.939, "youngs_modulus_gpa": 107.618, "mean_coordination": 4.6, "mean_bond_length_angstrom": 1.872, "formation_energy_ev_per_atom": -3.187, "bulk_modulus_gpa": 67.879, "shear_modulus_gpa": 43.543, "failures": [], "structure_from_the_learned_potential": {"cubic_cell_side_angstrom": 10.624, "positions_angstrom": {"Al": [[9.495, 6.752, 2.131], [7.239, 4.303, 5.994], [5.33, 6.432, 10.369], [7.274, 1.433, 2.63], [10.489, 6.352, 9.973], [0.936, 3.703, 8.122], [9.325, 5.191, 4.68], [1.764, 5.231, 5.398], [2.114, 3.49, 2.345], [2.521, 10.313, 4.975], [1.766, 6.402, 2.576], [9.223, 1.96, 5.271], [4.803, 6.597, 2.242], [9.727, 5.949, 7.499], [9.307, 8.994, 8.886], [2.451, 6.617, 8.846], [6.752, 5.204, 8.492], [4.931, 5.403, 5.255], [1.06, 9.251, 2.263], [6.059, 9.224, 1.814], [5.325, 2.981, 3.206], [7.098, 7.444, 4.338], [4.041, 4.383, 7.724], [2.971, 1.432, 8.627], [8.256, 0.596, 0.125], [2.736, 8.032, 0.367], [8.65, 9.484, 3.123], [10.244, 1.331, 2.678], [8.221, 9.964, 6.195], [10.265, 1.129, 8.091]], "Ca": [[5.275, 3.312, 0.23], [3.092, 0.703, 1.723], [5.141, 1.599, 6.031], [8.632, 4.007, 1.153], [6.005, 8.467, 8.039]], "O": [[1.916, 7.866, 7.764], [5.589, 3.779, 4.778], [5.387, 6.362, 3.855], [2.444, 4.884, 8.461], [6.552, 1.25, 0.057], [5.897, 8.953, 3.563], [7.747, 5.914, 4.961], [6.761, 3.137, 2.149], [2.219, 9.973, 3.33], [4.873, 10.1, 0.863], [7.624, 3.811, 9.481], [3.9, 2.617, 7.682], [1.968, 3.814, 4.114], [10.553, 5.686, 5.92], [1.138, 2.038, 2.047], [1.639, 4.957, 1.642], [2.031, 6.456, 4.25], [0.217, 1.918, 4.526], [2.747, 1.47, 5.192], [8.672, 3.6, 5.12], [4.138, 9.906, 5.464], [8.751, 1.39, 9.144], [5.709, 1.301, 3.543], [9.321, 0.716, 6.506], [7.19, 2.732, 7.104], [8.181, 7.748, 2.728], [0.144, 9.987, 8.36], [3.875, 7.347, 9.726], [7.468, 10.313, 1.991], [5.062, 4.826, 9.167], [9.315, 6.094, 0.544], [3.826, 2.961, 2.247], [9.816, 7.328, 8.636], [5.767, 7.646, 1.166], [0.434, 7.593, 2.274], [5.781, 5.094, 6.844], [8.968, 1.721, 1.385], [3.426, 5.211, 6.139], [1.245, 2.006, 8.668], [10.599, 5.035, 8.795], [10.215, 10.154, 2.606], [3.191, 7.289, 1.914], [8.111, 9.107, 7.661], [8.827, 9.628, 10.4], [1.353, 3.546, 6.382], [1.935, 9.511, 0.754], [8.609, 1.162, 3.812], [6.021, 7.969, 5.795], [5.037, 5.313, 1.1], [9.65, 5.248, 3.007], [6.685, 6.746, 9.3], [2.726, 10.405, 8.159], [3.918, 1.449, 10.174], [1.292, 9.761, 6.038], [5.449, 10.408, 8.764], [9.787, 2.931, 7.682], [8.174, 5.204, 7.375], [1.456, 6.972, 10.278], [8.426, 8.941, 4.787], [6.576, 10.505, 5.802]], "Si": [[1.574, 9.44, 7.584], [8.256, 2.8, 8.348], [1.603, 2.57, 5.093], [5.238, 0.406, 10.177], [5.591, 9.393, 5.113]]}}, "structure_relaxed_by_dft": {"cubic_cell_side_angstrom": 10.604, "positions_angstrom": {"Al": [[9.473, 6.75, 2.129], [7.217, 4.286, 5.977], [5.325, 6.418, 10.341], [7.254, 1.428, 2.619], [10.471, 6.345, 9.958], [0.938, 3.695, 8.107], [9.307, 5.168, 4.67], [1.768, 5.228, 5.38], [2.113, 3.484, 2.324], [2.506, 10.287, 4.968], [1.767, 6.393, 2.549], [9.191, 1.936, 5.264], [4.799, 6.591, 2.231], [9.713, 5.93, 7.486], [9.273, 8.965, 8.878], [2.453, 6.604, 8.815], [6.743, 5.199, 8.471], [4.93, 5.416, 5.251], [1.059, 9.246, 2.244], [6.064, 9.196, 1.804], [5.318, 2.985, 3.204], [7.093, 7.427, 4.329], [4.037, 4.372, 7.707], [2.968, 1.423, 8.622], [8.248, 0.592, 0.142], [2.743, 8.04, 0.345], [8.635, 9.495, 3.148], [10.235, 1.331, 2.678], [8.188, 9.945, 6.206], [10.25, 1.122, 8.088]], "Ca": [[5.274, 3.312, 0.224], [3.134, 0.699, 1.76], [5.136, 1.594, 6.037], [8.596, 4.012, 1.142], [5.949, 8.448, 8.027]], "O": [[1.913, 7.844, 7.727], [5.59, 3.781, 4.776], [5.385, 6.353, 3.839], [2.443, 4.868, 8.449], [6.546, 1.249, 0.074], [5.878, 8.936, 3.551], [7.732, 5.895, 4.954], [6.754, 3.134, 2.153], [2.223, 9.942, 3.322], [4.873, 10.058, 0.843], [7.597, 3.806, 9.471], [3.896, 2.606, 7.675], [1.958, 3.809, 4.093], [10.54, 5.671, 5.905], [1.153, 2.022, 2.05], [1.633, 4.948, 1.612], [2.044, 6.439, 4.219], [0.202, 1.913, 4.509], [2.738, 1.461, 5.171], [8.65, 3.578, 5.105], [4.114, 9.872, 5.468], [8.737, 1.388, 9.144], [5.68, 1.294, 3.52], [9.297, 0.707, 6.508], [7.16, 2.719, 7.094], [8.165, 7.749, 2.736], [0.131, 9.956, 8.35], [3.879, 7.347, 9.688], [7.458, 10.293, 1.985], [5.05, 4.829, 9.148], [9.288, 6.096, 0.543], [3.825, 2.971, 2.244], [9.794, 7.31, 8.612], [5.77, 7.625, 1.152], [0.437, 7.583, 2.254], [5.769, 5.087, 6.838], [8.952, 1.722, 1.398], [3.422, 5.208, 6.13], [1.243, 1.996, 8.648], [10.582, 5.018, 8.789], [10.199, 10.138, 2.607], [3.189, 7.281, 1.887], [8.061, 9.096, 7.673], [8.821, 9.602, 10.4], [1.354, 3.538, 6.365], [1.943, 9.516, 0.746], [8.574, 1.122, 3.816], [6.002, 7.939, 5.785], [5.036, 5.3, 1.097], [9.634, 5.241, 2.998], [6.681, 6.743, 9.276], [2.716, 10.381, 8.142], [3.913, 1.45, 10.168], [1.263, 9.755, 6.024], [5.441, 10.418, 8.725], [9.767, 2.922, 7.67], [8.166, 5.174, 7.361], [1.458, 6.98, 10.241], [8.406, 8.92, 4.803], [6.551, 10.48, 5.795]], "Si": [[1.557, 9.419, 7.567], [8.236, 2.793, 8.338], [1.594, 2.566, 5.074], [5.232, 0.411, 10.155], [5.567, 9.366, 5.102]]}}, "run_times": ["melt and quench on the learned potential PET-MAD-S 1.6 (with VASP's single points, to correct its pressure), 6 runs (97 to 100 atoms): 5,249 to 7,150 s each on 4 vCPUs (AMD EPYC).", "r²SCAN+rVV10 relaxation in VASP, 6 runs (97 to 100 atoms): 255 to 456 s each on 16 vCPUs (AMD EPYC, Intel Xeon).", "r²SCAN response to a field in VASP, 4 runs (97 to 100 atoms): 816 to 1,364 s each on 16 vCPUs (AMD EPYC).", "r²SCAN+rVV10 force constants in VASP, 4 runs (97 to 100 atoms): 451 to 684 s each on 16 vCPUs (AMD EPYC, Intel Xeon).", "r²SCAN+rVV10 elastic constants in VASP, 6 runs (97 to 100 atoms): 676 to 1,178 s each on 16 vCPUs (AMD EPYC).", "HSE06 levels in VASP, 4 runs (97 to 100 atoms): 101 to 148 s each on 16 vCPUs (AMD EPYC).", "r²SCAN optical spectrum in VASP, 4 runs (97 to 100 atoms): 256 to 621 s each on 16 vCPUs (AMD EPYC)."]}